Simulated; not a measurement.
{"formula": "C15H8BrNS2", "space_group": "P-1", "property": "effective masses", "method": {"name": "r²SCAN+rVV10 without spin–orbit coupling or phonons, as the bare bands' conductivity masses, averaged over each edge's carriers at 300 K", "program": "The DFT code and BoltzTraP2 26.3.1"}, "notes": ["A carrier's mass is the harmonic mean over directions.", "The distance to the next band is the least at one k-point, among the states within 0.1 eV of the edge.", "Values are capped at 50 mₑ. A heavier mass is only rough, and the interpolation's noise can make it far too light.", "Coordinates of k are in the reciprocal axes of the conventional cell.", "The remaining notes are on the crystal's structure and ground state.", "In a crystal of molecules, the gap in r²SCAN+rVV10 was typically 35 to 45% narrower than by G₀W₀ in our tests."], "values": {"electron_mass_mₑ": 4.9, "electron_masses_by_direction_mₑ": {"at 15° from a": 2.3, "at 15° from the normal to the ac plane": 6.1, "along c": "over 50"}, "electron_density_of_states_mass_mₑ": 4.7, "effective_density_of_conduction_states_at_300_K_per_cm3": 2.6e+20, "conduction_bottom_at": "zone-boundary point k = (0.5, 0, −0.5)", "distance_to_the_next_conduction_band_eV": 0.12, "hole_mass_mₑ": 5.1, "hole_masses_by_direction_mₑ": {"along b": 2.7, "at 5° from the normal to the ab plane": 4.9, "at 5° from the normal to the bc plane": "over 50"}, "hole_density_of_states_mass_mₑ": 6.2, "effective_density_of_valence_states_at_300_K_per_cm3": 3.9e+20, "valence_top_at": "near k = (0.25, 0, −0.42)", "distance_to_the_next_valence_band_eV": 0.36}, "structure": {"cell": {"a": 6.865, "b": 6.936, "c": 13.515, "alpha": 88.35, "beta": 89.91, "gamma": 79.36}, "sites": [["C", "2i", 0.0044, 0.2562, 0.1798], ["C", "2i", 0.019, 0.2482, 0.5662], ["C", "2i", 0.0281, 0.7424, 0.004], ["C", "2i", 0.0551, 0.2366, 0.6671], ["C", "2i", 0.0893, 0.2217, 0.0862], ["C", "2i", 0.1041, 0.7196, 0.2677], ["C", "2i", 0.1056, 0.7196, 0.1619], ["C", "2i", 0.1205, 0.2253, 0.2646], ["C", "2i", 0.1746, 0.6971, 0.4707], ["C", "2i", 0.2936, 0.152, 0.0795], ["C", "2i", 0.2954, 0.6628, 0.1243], ["C", "2i", 0.2982, 0.6645, 0.306], ["C", "2i", 0.3227, 0.1573, 0.2555], ["C", "2i", 0.3349, 0.6539, 0.4073], ["C", "2i", 0.4109, 0.1187, 0.1638], ["H", "2i", 0.0549, 0.2553, 0.3366], ["H", "2i", 0.1419, 0.2142, 0.5152], ["H", "2i", 0.1534, 0.6891, 0.8128], ["H", "2i", 0.204, 0.1929, 0.6964], ["H", "2i", 0.2006, 0.6885, 0.5499], ["H", "2i", 0.3588, 0.1262, 0.007], ["H", "2i", 0.4311, 0.9357, 0.8417], ["H", "2i", 0.4849, 0.6144, 0.4359], ["N", "2i", 0.0423, 0.2365, 0.9063], ["S", "2i", 0.288, 0.6645, 0.9983], ["S", "2i", 0.478, 0.6139, 0.2132], ["Br", "2i", 0.4842, 0.1231, 0.3708]], "relaxed_in": "r²SCAN+rVV10", "starting_structure": "a measured one from the Crystallography Open Database"}, "ground_state": {"method": "r²SCAN+rVV10", "program": "dft", "energy_above_hull_meV_per_atom": 254, "magnetic_order": "none"}, "notes_on_the_results": {"notes": ["Electrons, whose edge lies at the zone-boundary point k = (0.5, 0, −0.5): 2.26 mₑ at 15° from a, 6.07 at 15° from the normal to the ac plane and 290 along c, with a harmonic mean of 4.91. Their density-of-states mass, with all bands and valleys, is 4.74 mₑ. At the edge's own wavevector, the next band lies 0.27 eV higher. Among the states within 0.1 eV of the edge, that vertical distance falls to about 0.12 eV.", "The valence band comes within 0.02 eV of its top at the zone-boundary point k = (0.5, 0, −0.5) too.", "Holes, whose edge lies at a point near k = (0.25, 0, −0.42): 2.71 mₑ along b, 4.89 at 5° from the normal to the ab plane and 58 at 5° from the normal to the bc plane, with a harmonic mean of 5.08. Their band comes within 0.02 eV of that edge at the zone-boundary point k = (0.5, 0, −0.5), where the gap counts as direct. Their density-of-states mass, with all bands and valleys, is 6.21 mₑ. At the edge's own wavevector, the next band lies 0.62 eV lower. Among the states within 0.1 eV of the edge, that vertical distance falls to about 0.36 eV."], "on_the_method": {"known_error": "We have no test on crystals of molecules or on bands as narrow as its electrons' and holes', whose masses depend strongly on the functional, and whose real carriers often hop as small polarons."}}, "run_times": {"this_property": ["r²SCAN+rVV10 single point with band energies, 5 runs (54 atoms, 18 k-points): from 11 s (bands at 1 k-point) to 63 s (bands at 320 k-points) on 16 vCPUs, summing to 3.3 min.", "BoltzTraP2, band interpolation and Boltzmann transport (54 atoms, 4 bands, 308 irreducible k-points): 3 s on 4 vCPUs (AMD EPYC).", "Together these used 53 vCPU-minutes."]}}